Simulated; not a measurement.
{"formula": "Hf6FeRh5", "space_group": "Cmmm", "property": "magnetic ground state among collinear orders", "method": {"name": "r²SCAN", "program": "dft", "known_error": "On metals of V to Ni other than oxides and halides in our tests, it told rightly whether a magnet has a net moment or is an antiferromagnet in 82 of 96, made strong magnets' net moments 14% too large on average, and gave moments to 13 of 22 that have no magnetic order. Its competing phases and elements may have used any of our builds. Put on one zero, their energies agreed within 0.13 meV per atom in nine of ten, but about one magnetic run in fifty ended in another state."}, "notes": ["The moments are spins alone, and a site's is that within a sphere whose radius is about 0.4 of its atom's shortest bond.", "A label such as Hf1 counts that element's sites, in the structure's order.", "The values with spin–orbit coupling rest on a further run, with no atom moved and the spins started along c. All the others leave it out.", "r²SCAN puts the magnetic metals Cr, Fe and Co too low in energy beside many of their compounds, so one that has been made can seem unstable, most of all where that element is among its competing phases.", "Plain r²SCAN's moments in the antiferromagnetic metals that we tested were about right where the measured ones are large, but 1 to 2 μB too high where those are about 2 μB or less. Plain r²SCAN also gives moments, small or large, to many metals that have no magnetic order."], "caution": "Some of these results are doubtful; see the notes after them.", "structure": {"cell": {"a": 4.595, "b": 13.819, "c": 6.44}, "sites": [["Hf", "4k", 0, 0, 0.246], ["Hf", "8n", 0, 0.3359, 0.2486], ["Fe", "2b", 0.5, 0, 0], ["Rh", "2c", 0.5, 0, 0.5], ["Rh", "4i", 0, 0.1689, 0], ["Rh", "4j", 0, 0.1684, 0.5]], "relaxed_in": "r²SCAN", "starting_structure": "a calculated one from the Alexandria database"}, "values": {"magnetic_order": "antiferromagnetic", "kind_of_order_is_decided_in_this_method": true, "net_moment_μB_per_formula_unit": 0.0, "site_moments_μB": {"Hf1": [0.11, -0.11], "Hf2": [0.06, -0.06], "Fe": [1.99, -1.99], "Rh1": [0.15, -0.15], "Rh2": [0.14, -0.14]}, "with_spin_orbit": {"sizes_of_spin_moments_μB": {"Fe": 1.99}}, "without_it_on_the_same_k_points": {"sizes_of_spin_moments_μB": {"Fe": 1.99}}, "list_of_orders": [{"order": "the ground state's order (spins opposed in none of the Fe–Fe pairs at 4.54 Å, none at 6.60 Å and all at 7.19 Å)", "energy_meV_per_magnetic_atom": -5.9}, {"order": "parallel spins", "energy_meV_per_magnetic_atom": 0}, {"order": "spins opposed in all of the Fe–Fe pairs at 4.54 Å, none at 6.60 Å and half at 7.19 Å", "energy_meV_per_magnetic_atom": 0.9}, {"order": "spins opposed in none of the Fe–Fe pairs at 4.54 Å, all at 6.60 Å and none at 7.19 Å", "energy_meV_per_magnetic_atom": 2.1}]}, "ground_state": {"method": "r²SCAN", "program": "dft", "energy_above_hull_meV_per_atom": 52}, "notes_on_the_results": {"notes": ["By their coarse meshes of k-points, the list's energies can be several meV off.", "Spins are parallel out to 6.44 Å, and opposed in all of the Fe–Fe pairs at 7.28 Å and in none at 7.91 Å. The spins form alternating (010) layers, 6.9 Å apart.", "This is the lowest state found from 12 collinear starts. The list's distances and energies, per Fe, are from rougher runs with fewer k-points, on the structure relaxed from parallel spins. With the two compared states relaxed and with the full k-points, this state lies 28 meV per Fe below parallel spins. The list leaves out further states, from +6.4 up.", "This order ends lower than in the list, after a relaxation that strains the crystal by up to 2.5%."]}}